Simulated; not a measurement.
{"formula": "Ba2Pd5Ge3", "space_group": "Ibam", "property": "orbital make-up of the electronic states", "method": {"name": "r²SCAN, with Löwdin's projections of the states", "program": "our DFT code", "known_error": "In our tests on 61 crystals, our DFT code and VASP agreed within 0.05 eV on a centre and 1 point on a share nine times in ten, but another choice of orbitals often changes a share by 10 to 60% of itself, and typically moves a centre by 0.1 eV, or by 0.3 for an early metal's d and 0.7 for a metal's p."}, "notes": ["Our DFT code projects the states on free atoms' orbitals, made orthogonal by Löwdin's method, and our own script averages over energy, so counts and shares are approximate.", "A shell's centre is the mean energy of the middle 80% of its filled states, over all its element's atoms, and its marks are the means around their 10% and 90% points. Its count includes its share of the bonds, so a formally empty shell has one too.", "Energies are from the Fermi level, and states are counted down to −12 eV, or −17 for Ba 5p, Ge 4s and Ge 4p. A shell may have gaps between its marks, so its centre is a mean and needn't be a level. Weight in a distant band can pull a mark far out, and the centre too.", "Densities of states are of both spins, and are converged to about 5%, except beside narrow peaks and in dips. Those at the Fermi level are averaged over about 0.1 eV, so beside a steep edge they take in its tail.", "The rest of the states lies in shells that aren't named, such as most elements' outer s, or in no orbital, as between the atoms. Most metals' empty p shells aren't projected on, so their neighbours' counts and shares take in part of that weight.", "The empty d shell of Ba is projected on for the shares, and not for the counts.", "The d shell of Ba is wide enough to take in part of the neighbours' states, so its weight at the Fermi level can be too high.", "These states are calculated without spin–orbit coupling, which would split Ba 5p."], "structure": {"cell": {"a": 10.133, "b": 12.912, "c": 6.466}, "sites": [["Ba", "8j", 0.2482, 0.3679, 0], ["Pd", "4a", 0, 0, 0.25], ["Pd", "8g", 0, 0.2355, 0.25], ["Pd", "8j", 0.1272, 0.6122, 0], ["Ge", "4b", 0.5, 0, 0.25], ["Ge", "8j", 0.1164, 0.1212, 0]], "relaxed_in": "r²SCAN", "starting_structure": "a calculated one from the Alexandria database"}, "values": {"filled_shells": {"Ba 5p": {"electrons_per_atom": 6.0, "centre_eV": -13.36, "lower_mark_eV": -13.5, "upper_mark_eV": -12.1}, "Pd 4d": {"electrons_per_atom": 9.4, "centre_eV": -3.12, "lower_mark_eV": -4.4, "upper_mark_eV": -1.7}, "Ge 4s": {"electrons_per_atom": 1.6, "centre_eV": -8.67, "lower_mark_eV": -9.8, "upper_mark_eV": -2.6}, "Ge 4p": {"electrons_per_atom": 2.9, "centre_eV": -3.08, "lower_mark_eV": -5.3, "upper_mark_eV": -0.4}}, "states_at_the_fermi_level_per_eV_per_atom": 0.58, "mean_states_per_eV_per_atom_in_ranges_from_the_fermi_level": {"−1.5 to 0 eV": 0.5, "−0.3 to 0 eV": 0.51, "0 to 0.3 eV": 0.58, "0 to 1.5 eV": 0.5}, "shares_at_the_fermi_level_percent": {"Ge 4p": 40, "Pd 4d": 27, "Ba 5d": 19, "Ge 4s": 3, "the rest": 11}, "states_at_the_fermi_level_per_eV_per_atom_of_its_element": {"Ba 5d": 0.54, "Pd 4d": 0.31, "Ge 4s": 0.065, "Ge 4p": 0.76}}, "ground_state": {"method": "r²SCAN", "program": "our DFT code", "energy_above_hull_meV_per_atom": 62, "magnetic_order": "none"}, "notes_on_the_results": {"notes": ["Within 1.5 eV of the Fermi level the density of states, per eV and atom and averaged over about 0.1 eV, is highest (0.62) at +0.40 eV. Within 1.5 eV of the Fermi level it is lowest (0.38) at the upper end of that range."]}, "run_times": {"this_property": ["Our DFT code, r²SCAN single point with density of states, 2 runs (20 atoms, 7×7×7 k-mesh, 12×12×12 k-mesh for the density of states): 3.5 to 4.2 min each on 16 vCPUs (Intel Xeon).", "Of these, the runs added for the analysis of the shells (methods run: r²SCAN) used 68 vCPU-minutes.", "Of these, the runs added for the analysis of the Fermi level (methods run: r²SCAN) used 55 vCPU-minutes.", "A calculation may also rest on runs that weren't added for it."]}}